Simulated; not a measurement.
{"conductor": "Al (fcc)", "space_group": "Fm-3m (225)", "shape": "a free-standing (110) film", "atoms_in_the_bare_cut's_repeat": "Al13", "nominal_thickness_nm_at_r²SCAN's_lattice": 1.83, "series": ["The (110) films of Al (fcc)", "Conductors' bare films of about 1.8 nm in thickness"], "about": "The ballistic conductance counts the channels that are open along the current, with the atoms at rest. It's the most that this perfect periodic structure could pass, with ideal contacts, and isn't a resistivity: a real line conducts far less once it's longer than a mean free path, and roughness can scatter its surface's states most.", "method": "Plane-wave PAW DFT in VASP, in r²SCAN, PBEsol and RPBE, at 450 eV, with the datasets Al, about 15 Å of vacuum and no dipole correction. The structure is r²SCAN's, and in PBEsol and RPBE it's scaled evenly to that method's own bulk volume, without being relaxed again. The self-consistent run, which gives the work function, has a Gaussian smearing of 0.06 eV, and k-points that span 96 Å or more. In its fixed potential we took the bands and their slopes at 1536 k-points in r²SCAN, on a mesh that is 3 times as fine near the Fermi level. Our own script then continued each level linearly across its cell of that mesh, found the chemical potential at 300 K, and averaged the number of open channels over the electrons' energies. The bulk's values are calculated likewise, along the same direction. The nominal thickness is that of a layer that holds the conductor's atoms at the bulk's mean volume for an atom. The excess energy is at 0 K, over as much of the bulk crystal as its atoms make. 1 fΩ m² is 10⁻¹⁵ Ω m², and one quantum is 77.5 µS.", "structure_found_by": "It's a flat cut through the crystal. It keeps r²SCAN's bulk lattice along its plane, in the shortest repeat. PBEsol relaxed all its atoms, both as cut and from a shaken start with no symmetry. The shaken one ended no lower, to within 6 meV, so r²SCAN then relaxed the other. Longer repeats and other packings weren't searched, so it needn't be the lowest form, and a real film might reconstruct or break up. r²SCAN's relaxation has 0.1 eV of smearing, and k-points that span 40 Å or more. With those it also tried a start with parallel moments and one with mixed signs. No moment of 0.1 μB stayed that lowers the cell by 3 meV, so the final runs start with no spin.", "tests": "Our sums gave free electrons' exact conductance within 1% in one, two and three dimensions, but they can miscount at a node or a small gap, usually upwards, unless the mesh there is very fine. Several metals' bulk conductances are within about 1% of those that a second code, our DFT code, gave by another method, and CoSi's and CuAl2's within 3%. A finer mesh moved most tested bulks' by at most about 1%. In seven films, of Cu, Ru, Mo, NiAl, MoP, CoSi and NbAs, a cutoff of 600 eV, 5 Å more vacuum, denser k-points or a finer mesh for the bands moved r²SCAN's conductance by at most 1.1%, its excess energy by 0.4% and its work function by 0.03 eV (0.7%). ", "lab_check": "The conductance hasn't been checked against measurements. The work functions missed our check, on 24 clean faces of ten elements, in films of 1.5 nm or more, against Derry, Kern and Worth's recommended values (as arXiv:1902.07811 quotes them). On average r²SCAN's were 0.28 eV (5.9%) off, PBEsol's 0.20 eV (4.2%) and RPBE's 0.41 eV (8.7%), mostly too low, where our mark was 5%. Their changes between faces were 38 to 43% off, against a mark of 35%, though about 89% had the right sign.", "results": {"r²SCAN": {"ballistic_conductance_along": {"[1-10]": {"in_quanta_of_2e2_over_h_per_nm_of_width": 30.0, "per_area_of_the_cross_section_per_fOhm_m2": 1.27, "the_bulk's_per_fOhm_m2": 1.37, "over_the_bulk's": 0.924, "quanta_with_the_chemical_potential_shifted_by_eV": {"-0.2": 28.9, "-0.1": 30.1, "+0.1": 30.3, "+0.2": 30.6}, "conductivity_over_the_bulk's_if_all_states_had_one_lifetime": 0.791}, "[001]": {"in_quanta_of_2e2_over_h_per_nm_of_width": 28.2, "per_area_of_the_cross_section_per_fOhm_m2": 1.19, "the_bulk's_per_fOhm_m2": 1.48, "over_the_bulk's": 0.806, "quanta_with_the_chemical_potential_shifted_by_eV": {"-0.2": 26.5, "-0.1": 27.5, "+0.1": 29.2, "+0.2": 29.9}, "conductivity_over_the_bulk's_if_all_states_had_one_lifetime": 0.709}}, "density_of_states_at_the_chemical_potential_per_eV_and_atom_of_the_conductor": 0.398, "the_bulk's_density_of_states": 0.375, "work_function_eV": 4.11, "excess_energy_eV_per_atom": 0.121, "excess_energy_per_nominal_surface_J_m2": 1.12}, "PBEsol": {"lengths_scaled_by": 1.0072, "ballistic_conductance_along": {"[1-10]": {"in_quanta_of_2e2_over_h_per_nm_of_width": 31.8, "per_area_of_the_cross_section_per_fOhm_m2": 1.33, "the_bulk's_per_fOhm_m2": 1.46, "over_the_bulk's": 0.916, "quanta_with_the_chemical_potential_shifted_by_eV": {"-0.2": 30.4, "-0.1": 30.9, "+0.1": 33.3, "+0.2": 32.8}, "conductivity_over_the_bulk's_if_all_states_had_one_lifetime": 0.797}, "[001]": {"in_quanta_of_2e2_over_h_per_nm_of_width": 29.9, "per_area_of_the_cross_section_per_fOhm_m2": 1.25, "the_bulk's_per_fOhm_m2": 1.55, "over_the_bulk's": 0.81, "quanta_with_the_chemical_potential_shifted_by_eV": {"-0.2": 27.9, "-0.1": 28.6, "+0.1": 31.6, "+0.2": 31.3}, "conductivity_over_the_bulk's_if_all_states_had_one_lifetime": 0.731}}, "density_of_states_at_the_chemical_potential_per_eV_and_atom_of_the_conductor": 0.426, "the_bulk's_density_of_states": 0.405, "work_function_eV": 4.12, "excess_energy_eV_per_atom": 0.126, "excess_energy_per_nominal_surface_J_m2": 1.15}, "RPBE": {"lengths_scaled_by": 1.0187, "ballistic_conductance_along": {"[1-10]": {"in_quanta_of_2e2_over_h_per_nm_of_width": 31.9, "per_area_of_the_cross_section_per_fOhm_m2": 1.32, "the_bulk's_per_fOhm_m2": 1.44, "over_the_bulk's": 0.918, "quanta_with_the_chemical_potential_shifted_by_eV": {"-0.2": 30.5, "-0.1": 30.8, "+0.1": 33.4, "+0.2": 32.8}, "conductivity_over_the_bulk's_if_all_states_had_one_lifetime": 0.801}, "[001]": {"in_quanta_of_2e2_over_h_per_nm_of_width": 29.6, "per_area_of_the_cross_section_per_fOhm_m2": 1.23, "the_bulk's_per_fOhm_m2": 1.53, "over_the_bulk's": 0.803, "quanta_with_the_chemical_potential_shifted_by_eV": {"-0.2": 27.6, "-0.1": 28.2, "+0.1": 31.4, "+0.2": 31.1}, "conductivity_over_the_bulk's_if_all_states_had_one_lifetime": 0.727}}, "density_of_states_at_the_chemical_potential_per_eV_and_atom_of_the_conductor": 0.431, "the_bulk's_density_of_states": 0.411, "work_function_eV": 4.02, "excess_energy_eV_per_atom": 0.101, "excess_energy_per_nominal_surface_J_m2": 0.9}}, "agreement_on_the_conductance_per_area": {"[1-10]": {"range_across_methods_as_percent_of_their_mean": 5, "it_is": "below the bulk's in every method"}, "[001]": {"range_across_methods_as_percent_of_their_mean": 5, "it_is": "below the bulk's in every method"}}, "inside_the_film": {"about": "In r²SCAN. The shares of the conductance along [1-10] weigh each state by its projections on the atoms' spheres, which favour d orbitals.", "layers": 13, "spacings_of_the_top_layers_in_the_bulk_and_here_A": [[1.41, 1.319], [1.41, 1.45], [1.41, 1.393]], "percent_of_the_conductance_by_layer_from_the_top": [["Al", 8.4], ["Al", 7.8], ["Al", 7.5], ["Al", 7.5], ["Al", 7.5], ["Al", 7.6], ["Al", 7.5], ["Al", 7.6], ["Al", 7.5], ["Al", 7.5], ["Al", 7.5], ["Al", 7.8], ["Al", 8.4]]}, "structure_in_r²SCAN": {"repeat_A": [[2.8202, 0.0, 0.0], [0.0, 3.9884, 0.0]], "currents'_directions": {"[1-10]": [1.0, 0.0, 0.0], "[001]": [0.0, 1.0, 0.0]}, "atoms_A": [["Al", 0.0, 0.0, 7.524], ["Al", 1.41, 1.994, 8.843], ["Al", 0.0, 0.0, 10.293], ["Al", 1.41, 1.994, 11.686], ["Al", 0.0, 0.0, 13.119], ["Al", 1.41, 1.994, 14.538], ["Al", 0.0, 0.0, 15.95], ["Al", 1.41, 1.994, 17.362], ["Al", 0.0, 0.0, 18.781], ["Al", 1.41, 1.994, 20.214], ["Al", 0.0, 0.0, 21.607], ["Al", 1.41, 1.994, 23.057], ["Al", 0.0, 0.0, 24.376]]}, "run_times": ["r²SCAN relaxation of a bulk crystal, in VASP, 2 runs (1 atoms): 12 to 28 s each on 16 vCPUs (AMD EPYC).", "r²SCAN bands of a bulk crystal, in VASP (1 atoms): 173 s on 16 vCPUs (AMD EPYC).", "PBEsol relaxation of a bulk crystal, in VASP, 2 runs (1 atoms): 6 to 7 s each on 16 vCPUs (AMD EPYC).", "PBEsol bands of a bulk crystal, in VASP (1 atoms): 65 s on 16 vCPUs (AMD EPYC).", "RPBE relaxation of a bulk crystal, in VASP, 2 runs (1 atoms): 6 to 8 s each on 16 vCPUs (AMD EPYC).", "RPBE bands of a bulk crystal, in VASP (1 atoms): 56 s on 16 vCPUs (AMD EPYC).", "PBEsol relaxation of a film, in VASP, 2 runs (13 atoms): 115 to 216 s each on 16 vCPUs (AMD EPYC, Intel Xeon).", "r²SCAN relaxation of a film, in VASP (13 atoms): 540 s on 16 vCPUs (AMD EPYC).", "r²SCAN single point of a film, in VASP, 2 runs (13 atoms): 392 to 706 s each on 16 vCPUs (AMD EPYC).", "r²SCAN bands of a film, in VASP (13 atoms): 8,716 s on 16 vCPUs (AMD EPYC).", "r²SCAN single point of a bulk crystal, in VASP (1 atoms): 405 s on 16 vCPUs (AMD EPYC).", "PBEsol bands of a film, in VASP (13 atoms): 3,126 s on 16 vCPUs (AMD EPYC).", "PBEsol single point of a bulk crystal, in VASP (1 atoms): 137 s on 16 vCPUs (AMD EPYC).", "RPBE bands of a film, in VASP (13 atoms): 1,984 s on 16 vCPUs (AMD EPYC).", "RPBE single point of a bulk crystal, in VASP (1 atoms): 217 s on 16 vCPUs (Intel Xeon)."]}